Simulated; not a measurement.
{"formula": "MgPd4PtSb", "space_group": "P4/mmm", "property": "Bader charges", "method": {"name": "r²SCAN, with Bader's analysis of the density", "program": "our DFT code", "known_error": "In our tests on over 100 crystals, our DFT code's and VASP's mean charges of an element differed by 0.01 e in the median, and by about 0.3 e at most, in perchlorates, where our DFT code's match a calculation with all the electrons."}, "notes": ["A Bader charge is not an oxidation state: in a salt it's usually smaller, and in an alloy it also counts how the atoms share the space.", "Our own script averages the atoms' charges, and gives any maximum of the density on a bond between two like atoms of a non-metal or metalloid to those atoms.", "Electrons between the atoms, as in an electride, count as an atom's unless the density has a maximum there.", "The values leave out spin–orbit coupling."], "structure": {"cell": {"a": 4.004, "c": 7.364}, "sites": [["Mg", "1a", 0, 0, 0], ["Pd", "4i", 0, 0.5, 0.2649], ["Pt", "1c", 0.5, 0.5, 0], ["Sb", "1d", 0.5, 0.5, 0.5]], "relaxed_in": "r²SCAN", "starting_structure": "a calculated one from the Open Quantum Materials Database"}, "values": {"mean_charges_e": {"Mg": 1.63, "Pd": -0.36, "Pt": -0.85, "Sb": 0.64}, "mean_basin_volumes_Å3": {"Mg": 5.3, "Pd": 18.4, "Pt": 21.0, "Sb": 18.3}}, "ground_state": {"method": "r²SCAN", "program": "our DFT code", "energy_above_hull_meV_per_atom": 12, "magnetic_order": "none"}, "run_times": {"this_property": ["Our DFT code, r²SCAN single point with Bader charges (7 atoms, 720 k-points): 24 s on 4 vCPUs (AMD EPYC)."]}}